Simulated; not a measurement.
{"material": "AlN with Sr on 12.5% of the cation sites and Si on 12.5% of the cation sites, stress-free", "wanted": "its permittivity, stiffness and piezoelectric constants", "series": ["AlN with 6 X on cation sites and 6 Si on cation sites, in a cell of 48 formula units, stress-free: the element X changes", "AlN with 6 Sr on cation sites and 6 X on cation sites, in a cell of 48 formula units, stress-free: the element X changes", "AlN with n Sr on cation sites and n Si on cation sites, in a cell of 48 formula units, stress-free: the number n changes"], "method": "Plane-wave PAW DFT in our DFT code, at 0 K, in a neutral periodic cell of 48 formula units, Al36Sr6Si6N48, with a smooth cutoff centred at 570 eV (510 in HSE06). Structures were searched with the learned potential PET-MAD, and relaxed on the forces of r²SCAN+rVV10. The cations are in one fixed quasi-random arrangement. The cell's a and c are relaxed, and it keeps its hexagonal shape. Values in r²SCAN, PBEsol, LDA and HSE06 are each relaxed again in that functional, on its own lattice. Gaps are between the last filled and the first empty level on four k-points that include Γ, after a search for lower electronic states. Optical permittivities and Born charges are by perturbation theory, on k-points that our DFT code refines. The ions' harmonic response, the stiffness and the Berry phases are by finite differences on the k-point (¼, ¼, ¼), and in HSE06 on those four points.", "definitions": "Permittivities are relative and at fixed strain, stiffnesses are at fixed field, and piezoelectric constants are the proper ones. All are those of one domain, with no part from moving walls, hopping defects or a change of phase. Axis 3 is c, from a cation to the anion that it bonds along c, and the tensors are averaged about it. d33f = e33/C33 and e31f = e31 − e33·C13/C33 are a clamped film's, kt² = e33²/(e33² + ε₀·ε33·C33), and the sound speed is the longitudinal one at open circuit. The effective polar frequency is that at which one vibration with all the Born charges' strength would give the ions' part of the permittivity. The shifts are means along axis 3, for a field or a strain along it, and linearity is tested only there. Coordinations are Hoppe's effective ones.", "known_errors": ["Mean errors of r²SCAN+rVV10 against measurements at room temperature, with marks that were set beforehand: undoped wurtzites' stiffness, 5% on 15 values (mark 10%); undoped wurtzites' piezoelectric constants, 17% on 6 values (mark 20%); undoped wurtzites' static permittivity, 8% on 5 values (mark 15%); AlScN's stiffness, 5% on 14 values (mark 10%) and 8% on 6 changes with doping (mark 50%); AlScN's piezoelectric constants e, 10% on 11 values (mark 20%) and 22% on 2 changes with doping (mark 50%); AlScN's piezoelectric constants d, 13% on 7 values (mark 30%); d33 in wurtzite alloys other than AlScN, 57% on 4 values (mark 30%), which misses; their gain in d33, 37% on 6 changes with doping (mark 50%); AlN alloys' coupling, 36% on 7 values (mark 30%) and 65% on 2 changes with doping (mark 50%), which misses; AlN alloys' sound speed, 6% on 5 values (mark 7%) and 20% on 3 changes with doping (mark 50%); AlN alloys' static permittivity, 19% on 8 values (mark 20%); wurtzites' optical permittivity, 12% on 11 values (mark 10%) and 37% on 5 changes with doping (mark 50%), which misses.", "For AlN and its alloys alone, the sizes were off by these amounts: static permittivity −35 to +15% (9 values); constants e −13 to +24% (14 values); constants d −22 to +28% (9 values); coupling −4 to +94% (7 values); stiffness −16 to +14% (19 values); optical permittivity −6 to −3% (3 values).", "Most alloys' measured values are films' or resonators', and laboratories differ by up to about half, so that error may not all be the method's. Strained films, GaN's piezoelectric constants and hosts other than AlN, GaN and ZnO weren't checked against measurements.", "Against denser k-meshes, in three alloys, the semilocal permittivities, stiffnesses and e33 moved by 0.2% at most, and the shears' e by under 2%.", "In 8 polar cells VASP, along our DFT code's patterns of shifts, differed on average by 12.6% in the ions' part of ε33, 1.2% in e33 and 0.3% in C33.", "In 12 nitride alloys, the standard deviation between two or three quasi-random arrangements was 0 to 8% in e33, 1 to 12% in d33f and 0 to 5% in ε33."], "phases": {"wurtzite": {"static_permittivity_33": {"r²SCAN+rVV10": 10.23, "r²SCAN": 10.3, "PBEsol": 11.01, "LDA": 10.72, "HSE06": 10.22}, "static_permittivity_11": {"r²SCAN+rVV10": 9.4, "r²SCAN": 9.45, "PBEsol": 10.04, "LDA": 9.81, "HSE06": 9.3}, "optical_permittivity_33": {"r²SCAN+rVV10": 4.66, "r²SCAN": 4.64, "PBEsol": 5.12, "LDA": 5.02, "HSE06": 4.52}, "optical_permittivity_11": {"r²SCAN+rVV10": 4.59, "r²SCAN": 4.57, "PBEsol": 5.03, "LDA": 4.95, "HSE06": 4.44}, "e33_C_per_m2": {"r²SCAN+rVV10": 1.06, "r²SCAN": 1.0, "PBEsol": 1.16, "LDA": 1.23, "HSE06": 1.07}, "e31_C_per_m2": {"r²SCAN+rVV10": -0.42, "r²SCAN": -0.39, "PBEsol": -0.45, "LDA": -0.47, "HSE06": -0.42}, "e15_C_per_m2": {"r²SCAN+rVV10": -0.37, "r²SCAN": -0.34, "PBEsol": -0.39, "LDA": -0.42, "HSE06": -0.36}, "d33_pm_per_V": {"r²SCAN+rVV10": 4.5, "r²SCAN": 4.3, "PBEsol": 5.4, "LDA": 5.5, "HSE06": 4.6}, "d31_pm_per_V": {"r²SCAN+rVV10": -2.0, "r²SCAN": -1.9, "PBEsol": -2.4, "LDA": -2.4, "HSE06": -2.0}, "d15_pm_per_V": {"r²SCAN+rVV10": -4.0, "r²SCAN": -3.8, "PBEsol": -4.7, "LDA": -4.8, "HSE06": -3.9}, "d33f_pm_per_V": {"r²SCAN+rVV10": 3.26, "r²SCAN": 3.13, "PBEsol": 3.86, "LDA": 3.87, "HSE06": 3.33}, "e31f_C_per_m2": {"r²SCAN+rVV10": -0.75, "r²SCAN": -0.7, "PBEsol": -0.83, "LDA": -0.88, "HSE06": -0.76}, "thickness_coupling_kt2_percent": {"r²SCAN+rVV10": 3.7, "r²SCAN": 3.3, "PBEsol": 4.4, "LDA": 4.8, "HSE06": 3.8}, "C33_GPa": {"r²SCAN+rVV10": 324, "r²SCAN": 321, "PBEsol": 301, "LDA": 317, "HSE06": 320}, "C11_GPa": {"r²SCAN+rVV10": 306, "r²SCAN": 305, "PBEsol": 287, "LDA": 302, "HSE06": 307}, "C12_GPa": {"r²SCAN+rVV10": 131, "r²SCAN": 127, "PBEsol": 125, "LDA": 133, "HSE06": 129}, "C13_GPa": {"r²SCAN+rVV10": 101, "r²SCAN": 99, "PBEsol": 99, "LDA": 105, "HSE06": 101}, "C44_GPa": {"r²SCAN+rVV10": 91, "r²SCAN": 91, "PBEsol": 84, "LDA": 87, "HSE06": 92}, "sound_speed_along_c_km_per_s": {"r²SCAN+rVV10": 9.66, "r²SCAN": 9.62, "PBEsol": 9.37, "LDA": 9.52, "HSE06": 9.62}, "gap_eV": {"r²SCAN+rVV10": 2.44, "r²SCAN": 2.45, "PBEsol": 1.93, "LDA": 2.12, "HSE06": 3.23}, "lattice_constants_A": {"r²SCAN+rVV10": [3.187, 5.11], "r²SCAN": [3.192, 5.118], "PBEsol": [3.193, 5.113], "LDA": [3.168, 5.072], "HSE06": [3.188, 5.105]}, "what_explains_them_in_r²SCAN+rVV10": {"c_over_a": 1.603, "mean_u": 0.3817, "least_and_most_buckling_of_a_column_A": [0.15, 0.79], "volume_per_cation_site_A3": 22.47, "density_g_per_cm3": 3.599, "by_element": {"Al": {"coordination": 3.8, "bond_A": 1.898, "bader_charge_e": 2.49, "born_charge_11_33_e": [2.6, 2.71], "shift_against_N_pm_per_MV_per_cm": 0.27, "shift_against_N_pm_per_percent_of_strain": 0.66}, "Si": {"coordination": 3.9, "bond_A": 1.784, "bader_charge_e": 3.12, "born_charge_11_33_e": [3.1, 3.2], "shift_against_N_pm_per_MV_per_cm": 0.17, "shift_against_N_pm_per_percent_of_strain": 0.58}, "Sr": {"coordination": 4.2, "bond_A": 2.367, "bader_charge_e": 1.4, "born_charge_11_33_e": [2.28, 2.23], "shift_against_N_pm_per_MV_per_cm": 0.25, "shift_against_N_pm_per_percent_of_strain": 2.02}, "N": {"coordination": 3.4, "bond_A": 1.877, "bader_charge_e": -2.43, "born_charge_11_33_e": [-2.62, -2.71]}}, "largest_shear_stress_that_the_held_shape_leaves_GPa": 0.6, "effective_polar_frequency_11_33_per_cm": [579, 556], "ions'_part_of_the_permittivity_33": {"linear": 5.57, "between fields of ±1 MV/cm": 5.57}, "with_the_ions_clamped": {"e33_C_per_m2": -0.47, "C33_GPa": 436}, "ions'_part_of_e33_C_per_m2": {"linear": 1.52, "between strains of ±0.5%": 1.52}}}}, "changes": {"from": "AlN, stress-free", "the wurtzite phase's static permittivity along c": {"r²SCAN+rVV10": 1.08, "r²SCAN": 1.13, "PBEsol": 1.22, "LDA": 1.19, "HSE06": 1.07, "methods_agree_on_the_sign": "yes"}, "the wurtzite phase's e33, in C/m²": {"r²SCAN+rVV10": -0.45, "r²SCAN": -0.46, "PBEsol": -0.43, "LDA": -0.41, "HSE06": -0.46, "methods_agree_on_the_sign": "yes"}, "the wurtzite phase's d33 with its plane clamped, in pm/V": {"r²SCAN+rVV10": -0.66, "r²SCAN": -0.68, "PBEsol": -0.62, "LDA": -0.56, "HSE06": -0.69, "methods_agree_on_the_sign": "yes"}, "the wurtzite phase's thickness coupling kt², in %": {"r²SCAN+rVV10": -3.1, "r²SCAN": -3.1, "PBEsol": -3.2, "LDA": -3.1, "HSE06": -3.3, "methods_agree_on_the_sign": "yes"}, "the wurtzite phase's C33, in GPa": {"r²SCAN+rVV10": -60, "r²SCAN": -63, "PBEsol": -53, "LDA": -54, "HSE06": -61, "methods_agree_on_the_sign": "yes"}}, "r²SCAN+rVV10_structure_of_the_wurtzite_phase": {"cell_A": [[9.561, 0.0, 0.0], [0.0, 11.04, 0.0], [0.0, 0.0, 10.219]], "fractional_positions": {"Al": "0.9997 0.9886 0.9988; 0.1657 0.2597 0.0039; 0.9988 0.1656 0.2476; 0.1573 0.4143 0.2539; 0.9961 0.9977 0.5000; 0.1573 0.2625 0.4942; 0.9928 0.1697 0.7454; 0.1557 0.4201 0.7365; 0.0021 0.4976 0.9974; 0.9914 0.6618 0.2527; 0.1609 0.9177 0.2534; 0.9957 0.5032 0.5030; 0.1457 0.7475 0.4949; 0.9936 0.6673 0.7477; 0.1530 0.9024 0.7534; 0.3303 0.1739 0.2513; 0.5000 0.4228 0.2359; 0.5014 0.2616 0.4860; 0.3210 0.4990 0.0220; 0.5072 0.7271 0.0083; 0.5077 0.9226 0.2639; 0.5164 0.7448 0.4903; 0.5178 0.8952 0.7459; 0.8338 0.2608 0.9939; 0.6702 0.1665 0.2571; 0.6718 0.9997 0.5027; 0.8340 0.2467 0.4997; 0.6674 0.1752 0.7368; 0.8383 0.4182 0.7441; 0.6827 0.4986 0.0122; 0.8339 0.7459 0.9944; 0.8312 0.9188 0.2601; 0.6696 0.5008 0.4950; 0.8337 0.7512 0.5036; 0.6827 0.6643 0.7436; 0.8422 0.9139 0.7462", "Si": "0.1617 0.7397 0.0117; 0.5027 0.2707 0.0206; 0.3300 0.6594 0.2518; 0.3250 0.4973 0.4896; 0.8390 0.4150 0.2543; 0.6746 0.6627 0.2553", "Sr": "0.3445 0.9937 0.9879; 0.3299 0.0037 0.5009; 0.3266 0.1609 0.7441; 0.5010 0.4183 0.7700; 0.3352 0.6845 0.7542; 0.6705 0.0111 0.9839", "N": "0.9952 0.9993 0.1865; 0.1583 0.2541 0.1899; 0.9977 0.1655 0.4337; 0.1610 0.4297 0.4338; 0.0043 0.0058 0.6892; 0.1283 0.2669 0.6735; 0.0002 0.1641 0.9403; 0.1666 0.4223 0.9374; 0.9887 0.4937 0.1916; 0.1686 0.7402 0.1928; 0.9878 0.6597 0.4340; 0.1304 0.8987 0.4264; 0.9955 0.5058 0.6896; 0.1275 0.7564 0.6715; 0.0092 0.6610 0.9521; 0.1435 0.8814 0.9475; 0.3341 0.9994 0.2292; 0.5091 0.2511 0.1951; 0.3273 0.2107 0.4274; 0.4935 0.4346 0.4293; 0.3344 0.9461 0.7299; 0.5226 0.2420 0.6569; 0.3480 0.2156 0.9704; 0.5021 0.4312 0.0178; 0.3182 0.5054 0.2073; 0.5046 0.7234 0.2020; 0.3284 0.6595 0.4284; 0.5313 0.9000 0.4368; 0.3065 0.4896 0.6517; 0.5441 0.7468 0.6632; 0.3196 0.6623 0.9887; 0.5207 0.8631 0.9224; 0.6703 0.0027 0.2144; 0.8325 0.2638 0.1893; 0.6710 0.1691 0.4374; 0.8362 0.4122 0.4273; 0.6753 0.0034 0.6979; 0.8330 0.2532 0.6874; 0.6499 0.2236 0.9294; 0.8407 0.4214 0.9373; 0.6903 0.5053 0.2037; 0.8213 0.7454 0.1915; 0.6775 0.6611 0.4238; 0.8338 0.9153 0.4468; 0.6982 0.5104 0.6715; 0.8374 0.7513 0.6896; 0.6754 0.6501 0.9400; 0.8600 0.8971 0.9268"}}, "run_times": ["one phase's search with PET-MAD, and its r²SCAN+rVV10 relaxations in our DFT code, 2 runs (96 atoms): 310 to 401 s each on 8 vCPUs (AMD EPYC, Intel Xeon).", "r²SCAN+rVV10 relaxations and responses to fields and strains, for 1 phase, in our DFT code (96 atoms): 863 s on 16 vCPUs (AMD EPYC).", "the phases relaxed again in r²SCAN, in our DFT code, with steps from PET-MAD (96 atoms): 39 s on 8 vCPUs (Intel Xeon).", "r²SCAN relaxations and responses to fields and strains, for 1 phase, in our DFT code (96 atoms): 812 s on 16 vCPUs (Intel Xeon).", "the phases relaxed again in PBEsol, in our DFT code, with steps from PET-MAD (96 atoms): 31 s on 8 vCPUs (AMD EPYC).", "PBEsol relaxations and responses to fields and strains, for 1 phase, in our DFT code (96 atoms): 445 s on 16 vCPUs (AMD EPYC).", "the phases relaxed again in LDA, in our DFT code, with steps from PET-MAD (96 atoms): 47 s on 8 vCPUs (AMD EPYC).", "LDA relaxations and responses to fields and strains, for 1 phase, in our DFT code (96 atoms): 587 s on 16 vCPUs (Intel Xeon).", "HSE06 relaxations and responses to fields and strains, for 1 phase, in our DFT code (96 atoms): 137 s on one H100."]}